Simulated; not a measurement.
{"series": "Capture at the levels of In_Ge–In_Ge in germanium", "what_changes": "the charge", "about": "These values are gathered from the members' own records, and the series may have further members that aren't given here. A pair of members is compared in the methods that have both. The methods disagree on it if two put it in opposite orders, each by more than any stated margin, and it's otherwise too close to tell if one is within that margin. Signs are counted likewise. A percentage is null where the mean size is within the margin. Agreement between methods doesn't show that they're right.", "quantities": [{"quantity": "the level above the valence band, in eV", "methods_and_checks": ["DFT, in supercells of 120 to 224 sites, with the screened hybrid HSE06, r²SCAN with 1/ε∞ of exact exchange (DD-r²SCAN), the middle-range hybrid HISS and plain r²SCAN. Each has its own band edges and its own curves, along the line between the two charges' minima. A small v is a vacancy. HSE06's levels passed their lab check, missing 55 measured ones, mostly in Si, Ge and GaN, by 0.13 eV on average (10% of the gap), while HISS's and r²SCAN's failed it. HSE06's differences within a host missed by 0.14 eV, nearly their own mean size, its only three in oxides were about 0.4 eV too shallow, and no gate oxide or silicon nitride was checked."], "members": [{"member": "(0/-1)", "note": "Its own record has further notes.", "HSE06": 0.29, "HISS": 0.38}, {"member": "(-1/-2)", "note": "Its own record has further notes. It's outside the gap in r²SCAN.", "HSE06": 0.6, "DD-r²SCAN": 0.57, "HISS": 0.74, "r²SCAN": 0.45}]}, {"quantity": "the mean of the two charges' relaxation energies, in eV", "methods_and_checks": ["DFT, in supercells of 120 to 224 sites, with the screened hybrid HSE06, r²SCAN with 1/ε∞ of exact exchange (DD-r²SCAN), the middle-range hybrid HISS and plain r²SCAN. Each has its own band edges and its own curves, along the line between the two charges' minima. A small v is a vacancy. These missed their lab check: 20 in HSE06, mostly in GaN, were too large by 0.17 eV on average (53% of their mean), as an offset and not a factor, though changes within a host were good to 28%."], "members": [{"member": "(0/-1)", "note": "Its own record has further notes."}, {"member": "(-1/-2)", "note": "Its own record has further notes."}]}, {"quantity": "the classical barrier to capturing an electron, in eV, where the level is in the gap and the curves give one under 2.5", "methods_and_checks": ["DFT, in supercells of 120 to 224 sites, with the screened hybrid HSE06, r²SCAN with 1/ε∞ of exact exchange (DD-r²SCAN), the middle-range hybrid HISS and plain r²SCAN. Each has its own band edges and its own curves, along the line between the two charges' minima. A small v is a vacancy. These missed their lab check: half of 16 in HSE06 were 0.12 to 2.3 eV where the measured activation energy is under 0.09, so a high one doesn't show that the real capture is slow."], "members": [{"member": "(0/-1)", "note": "Its own record has further notes. HSE06's, DD-r²SCAN's and HISS's rest on an extended curve.", "r²SCAN": 0.08}, {"member": "(-1/-2)", "note": "Its own record has further notes.", "HSE06": 0.0, "DD-r²SCAN": 0.0, "HISS": 0.03}]}, {"quantity": "the classical barrier to capturing a hole, in eV, where the level is in the gap and the curves give one under 2.5", "methods_and_checks": ["DFT, in supercells of 120 to 224 sites, with the screened hybrid HSE06, r²SCAN with 1/ε∞ of exact exchange (DD-r²SCAN), the middle-range hybrid HISS and plain r²SCAN. Each has its own band edges and its own curves, along the line between the two charges' minima. A small v is a vacancy. These missed their lab check: half of 16 in HSE06 were 0.12 to 2.3 eV where the measured activation energy is under 0.09, so a high one doesn't show that the real capture is slow."], "members": [{"member": "(0/-1)", "note": "Its own record has further notes. HSE06's is 0.1 to 2.3, by where the extension begins. r²SCAN's rests on an extended curve. In HSE06 the range of the hole's barrier includes an extension from a point at which two orbitals seem to mix, which tends to be too high."}, {"member": "(-1/-2)", "note": "Its own record has further notes. HSE06's and DD-r²SCAN's rest on an extended curve."}]}]}